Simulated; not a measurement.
{"formula": "Ba3Te2O9", "space_group": "P6_3/mmc", "property": "band gap under pressure", "method": {"name": "r²SCAN, from cells of slightly less and more volume with the shape and atoms relaxed, at 0 K", "program": "dft", "known_error": "In our tests of r²SCAN on nine mostly stiff crystals without moments, the gap's dE/d ln V was on average 1.0 eV from the measured one and its dE/dP 7 meV per GPa, though a soft crystal's error per GPa can be many times that."}, "notes": ["The slopes leave out spin–orbit coupling, which can change them.", "The remaining notes are on the crystal's structure and ground state.", "The gap in r²SCAN is typically 20 to 30% too narrow, by our tests."], "values": {"gap_slope_with_pressure_meV_per_GPa": 40.3, "gap_slope_with_log_volume_eV": -3.03, "least_direct_gap_slope_with_log_volume_eV": -3.03, "hydrostatic_bulk_modulus_GPa": 75.0}, "structure": {"cell": {"a": 5.88, "c": 14.359}, "sites": [["Ba", "2c", "1/3", "2/3", 0.25], ["Ba", "4f", "1/3", "2/3", 0.5608], ["Te", "4e", 0, 0, 0.1495], ["O", "6h", 0.8572, 0.7144, 0.25], ["O", "12k", 0.1634, 0.3268, 0.0911]], "relaxed_in": "r²SCAN", "starting_structure": "a measured one from the Crystallography Open Database"}, "ground_state": {"method": "r²SCAN", "program": "dft", "energy_above_hull_meV_per_atom": 0, "band_gap_eV": 3.4, "band_gap_with_spin_orbit_eV": 3.41, "magnetic_order": "none"}, "notes_on_the_results": {"notes": ["With 2% less and more volume (steps of 0.02 in ln V), and the shape and atoms relaxed, the pressure changes by +1.57 and −1.43 GPa, which is a bulk modulus of 75.0 GPa. Each 1% of volume changes a by 0.29% and c by 0.42%.", "The r²SCAN gap changes by +60 meV when squeezed and by −61 meV when stretched, so dE/d ln V is −3.03 eV and dE/dP is 40.3 meV per GPa.", "The gap stays direct, so the least direct gap has nearly the same slope."]}, "run_times": {"this_property": ["r²SCAN relaxation in a fixed cell, 5 runs (28 atoms, 147 k-points): from 9 s (1 step) to 22 s (5 steps) on 16 vCPUs (AMD EPYC), summing to 81 s.", "r²SCAN single point with band energies, 3 runs (28 atoms, 32 k-points, bands at 20 k-points): 8 to 9 s each on 16 vCPUs (AMD EPYC), summing to 26 s.", "Together these used 29 vCPU-minutes."]}}